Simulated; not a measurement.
{"property": "core-level binding energies and their shifts (XPS)", "surface": "bare anatase TiO₂(101)", "species": "EtCOOH (propionic acid), adsorbed whole. 1 of its O is bonded to 1 Ti of the surface. It donates 1 hydrogen bond.", "structure_from": "r²SCAN+rVV10 in our DFT code relaxed it, after a search with a learned potential. It's the lowest structure found in which the adsorbate stays whole, and its reactions, which may lead lower, weren't searched for. In that functional it lies at -1.46 eV from the clean slab and the free adsorbate.", "series": ["Core levels after adsorption of the carboxylic acids, RCOOH, on bare anatase TiO₂(101), changing the group R", "Core levels after adsorption of ethyl compounds, EtX, on bare anatase TiO₂(101), changing the head group X", "Core levels after adsorption of EtCOOH on bare oxides, changing the oxide"], "slab": "The slab was cut from the bulk crystal, with 4 corrugated layers, of which the lowest is held. Its back is bare and relaxed. Here its cell has 98 O, 48 Ti, 3 C and 6 H in all, on 1.16 nm², which makes 0.86 of the added species per nm².", "definition": "A binding energy is the energy that takes one electron out of that atom's core shell, with the other electrons relaxed and the nuclei held, as in the main line of an X-ray photoelectron spectrum (XPS). It counts from the clean face's vacuum level, with the substrate's own lines held where they are on the clean face, as spectra are aligned in practice. A measured spectrum counts from the sample's Fermi level, and so lies several eV lower, so it's the distances between the lines here, the substrate's included, that compare with one. A shift is this line less the other, so that a positive one is a higher binding energy. Its initial-state part is the change in the depth of the shell's Kohn–Sham level without a hole, and its final-state part is the rest, which is negative where the hole is better screened. Satellites, multiplets and vibrations are left out.", "method": "Plane-wave PAW DFT in VASP 6.6.1, in r²SCAN, HSE06 and PBEsol, all on that one structure, with a cutoff of 450 eV, real-space projectors, Gaussian smearing of 0.05 eV, the Γ point, and the Coulomb kernel cut off across the vacuum. The PAW files are O, Ti_sv, C and H. Each energy is the difference of two self-consistent total energies, with and without the hole (ΔSCF). The hole is spherical and has no spin, and the rest of the core is frozen. The runs have no spin. The electron leaves the slab. Our own classical correction turns the thin slab, with a hole in every cell, into a thick solid with one hole. It treats the hole as a charge in a layered dielectric (after Komsa and Pasquarello, Phys. Rev. Lett. 110, 095505, 2013), whose permittivity is the slab's own answer to a field in r²SCAN. With a hole the bands' fillings are held, with few or no empty bands, so VASP's warnings of too few bands and of their order are expected. The energy is minimised until a step gains under 3 meV, or for at most 16 steps (twice, if those still gain over 30), in PBEsol from the ground state's orbitals, and then in each other functional from the last one's. That aims at the state which grows out of the ground state, though where the hole pulls an empty level down, electrons can drift into it. Charges are Bader's, from critic2, and count the hole's own. They're only a rough guide to a shift, since a hole makes its atom's basin swell, and the border between two atoms of one element moves easily. So a species' gain of Bader electrons overstates what the hole draws from the slab, most of all where its atom is bonded to the surface. A bond here is a distance within about 0.4 Å of the sum of two covalent radii.", "scale": "The calculation gives only differences, so each functional is made to match one measured line of each element, which no shift depends on: O 1s at 539.9 eV in H2O gas (as given by Ozaki et al., 2016); C 1s at 290.84 eV in CH4 gas (as given by Wang and Chong, 2025); Ti 2p3/2 at 453.8 eV from the Fermi level in titanium (as given by the X-Ray Data Booklet), with HSE06 made to match r²SCAN on TiCl4 gas instead. ", "known_errors": "Our lab check was on OH, water and small molecules on oxides, half of them on TiO₂. r²SCAN missed 14 measured shifts between two lines of one element in one sample by 0.30 eV on average, or 11% of their mean size (HSE06 by 0.31 eV and PBEsol by 0.29 eV), and by 1.1 at most, and had the right sign in 14 of the 14 of 0.2 eV or more. It missed 4 distances between lines of unlike elements by 0.34 eV on average, or 0.16% (HSE06 by 0.26 eV and PBEsol by 0.53 eV), and by 0.5 at most. That met our own marks. A transition metal's own line in a compound is less sure: r²SCAN missed 6 measured shifts of Ti, Cr, Fe and Co between gases by 0.45 eV on average, or 18% (HSE06 by 0.30 eV). The scale of Ti is set in a metallic crystal, and carries over to other materials less well. On such scales r²SCAN's binding energies of gases were off from measurements by -0.1 to +0.1 eV for Sn, -1.2 to -0.3 eV for Ti, -1.1 to -0.3 eV for Cr, +0.3 to +0.4 eV for Fe and +0.2 to +0.9 eV for Co (at most 0.3%), and no other element was tested. A distance between such a line and another element's has that error too, and shifts between like compounds should be surer. On the molecules by which we chose the PAW files, r²SCAN's shifts differed on average from those of all-electron PySCF, whose whole core relaxes, by 0.03 eV for O (2%; 8 molecules; 0.05 eV in the final-state part alone), 0.05 eV for C (1%; 10 molecules; 0.03 eV in the final-state part alone) and 0.09 eV for Ti (3%; 3 molecules; 0.10 eV in the final-state part alone). In tests on a few insulators and semiconductors, a line moved by 0.03 eV on average and 0.16 at most with the holes twice as far apart, at the same coverage (21 holes, in PBEsol); by 0.03 eV on average and 0.10 at most with a thicker slab (9 holes, in PBEsol); by 0.01 eV on average and 0.08 at most with a finer k-mesh (15 holes, in PBEsol); by 0.03 eV on average and 0.13 at most with a cutoff of 600 eV and exact projectors (9 holes, in r²SCAN). Between our thin slabs of one compound, the distance of the substrate's own lines from each other varies by up to about 0.4 eV (0.7 in SrTiO₃). No shift of a surface species from a free molecule was checked against measurements, and such a one also has the error of the face's vacuum level. The lines are for this coverage, and include the field of the species in the other cells. In three PBEsol tests outside metals, a quarter of the coverage moved a line by 0.14 to 0.37 eV, or 14 to 27% of the species' change to the vacuum level. A line also depends on its structure: bonds 0.02 Å shorter moved one molecule's Hf 4f by 0.22 eV.", "substrate": {"about": "Its own lines are of a hole on one atom near the clean slab's middle, which is only 6 Å under its outermost atoms, moved by their initial-state shifts to the mean of that element's atoms there.", "binding_energy_eV": {"Ti 2p3/2": {"r²SCAN": 463.4, "HSE06": 463.7, "PBEsol": 462.98}, "O 1s": {"r²SCAN": 535.58, "HSE06": 535.64, "PBEsol": 535.67}}, "electronic_permittivity_in_the_slab's_middle_in_r²SCAN": 5.3, "change_of_the_vacuum_level_from_the_clean_face's_in_r²SCAN_eV": -0.69}, "lines": [{"line": "O 1s", "atom": "O1", "which_is": "O in EtCOOH, bonded to C, and to Ti of the surface", "atoms_like_it_with_itself": 1, "bond_lengths_ang": {"C": [1.24], "surface Ti": [2.09]}, "height_over_the_clean_face's_outermost_heavy_atom_ang": 1.2, "binding_energy_eV": {"r²SCAN": 537.87, "HSE06": 537.9, "PBEsol": 537.85}, "shifts": [{"from": "the substrate's own line", "eV": {"r²SCAN": 2.28, "HSE06": 2.26, "PBEsol": 2.18}, "initial-state_part_in_r²SCAN_eV": 0.58, "final-state_part_in_r²SCAN_eV": 1.7}, {"from": "free EtCOOH's O bonded to C", "eV": {"r²SCAN": -0.19, "HSE06": -0.16, "PBEsol": -0.28}, "initial-state_part_in_r²SCAN_eV": 1.52, "final-state_part_in_r²SCAN_eV": -1.71}], "in_r²SCAN": {"bader_charge_without_and_with_the_hole_e": [-1.26, -0.73], "species'_gain_of_bader_electrons_with_the_hole": 0.16, "correction_for_the_hole's_images_already_included_eV": 3.5}}, {"line": "C 1s", "atom": "C2", "which_is": "C in EtCOOH, bonded to 2 O and C", "atoms_like_it_with_itself": 1, "bond_lengths_ang": {"O": [1.24, 1.3], "C": [1.5]}, "height_over_the_clean_face's_outermost_heavy_atom_ang": 2.0, "doubt": "Its energy was slow to settle, probably as electrons drifted into a level that the hole pulls down. So every functional's value may include some or all of that transfer, and a measured line may be split, or lie higher. ", "binding_energy_eV": {"r²SCAN": 294.74, "HSE06": 295.1, "PBEsol": 294.53}, "shifts": [{"from": "free EtCOOH's C bonded to 2 O and C", "eV": {"r²SCAN": -0.22, "HSE06": -0.09, "PBEsol": -0.34}, "initial-state_part_in_r²SCAN_eV": 1.51, "final-state_part_in_r²SCAN_eV": -1.73}], "in_r²SCAN": {"bader_charge_without_and_with_the_hole_e": [1.62, 0.51], "species'_gain_of_bader_electrons_with_the_hole": 0.23, "correction_for_the_hole's_images_already_included_eV": 3.54}}, {"line": "O 1s", "atom": "O3", "which_is": "O in EtCOOH, bonded to H and C", "atoms_like_it_with_itself": 1, "bond_lengths_ang": {"H": [1.01], "C": [1.3]}, "hydrogen_bonds": ["donated to O, 1.58 Å from the H"], "height_over_the_clean_face's_outermost_heavy_atom_ang": 2.0, "binding_energy_eV": {"r²SCAN": 538.95, "HSE06": 539.01, "PBEsol": 538.89}, "shifts": [{"from": "the substrate's own line", "eV": {"r²SCAN": 3.37, "HSE06": 3.37, "PBEsol": 3.22}, "initial-state_part_in_r²SCAN_eV": 1.38, "final-state_part_in_r²SCAN_eV": 1.99}, {"from": "free EtCOOH's O bonded to H and C", "eV": {"r²SCAN": -1.05, "HSE06": -1.01, "PBEsol": -1.12}, "initial-state_part_in_r²SCAN_eV": 0.74, "final-state_part_in_r²SCAN_eV": -1.79}], "in_r²SCAN": {"bader_charge_without_and_with_the_hole_e": [-1.25, -0.74], "species'_gain_of_bader_electrons_with_the_hole": 0.18, "correction_for_the_hole's_images_already_included_eV": 3.54}}, {"line": "C 1s", "atom": "C4", "which_is": "C in EtCOOH, bonded to 3 H and C", "atoms_like_it_with_itself": 1, "bond_lengths_ang": {"H": [1.09, 1.09, 1.09], "C": [1.53]}, "height_over_the_clean_face's_outermost_heavy_atom_ang": 2.4, "binding_energy_eV": {"r²SCAN": 290.52, "HSE06": 290.58, "PBEsol": 290.45}, "shifts": [{"from": "free EtCOOH's C bonded to 3 H and C", "eV": {"r²SCAN": -0.42, "HSE06": -0.37, "PBEsol": -0.5}, "initial-state_part_in_r²SCAN_eV": 0.86, "final-state_part_in_r²SCAN_eV": -1.28}], "in_r²SCAN": {"bader_charge_without_and_with_the_hole_e": [0.08, -1.09], "species'_gain_of_bader_electrons_with_the_hole": 0.09, "correction_for_the_hole's_images_already_included_eV": 3.7}}, {"line": "C 1s", "atom": "C5", "which_is": "C in EtCOOH, bonded to 2 H and 2 C", "atoms_like_it_with_itself": 1, "bond_lengths_ang": {"H": [1.09, 1.1], "C": [1.5, 1.53]}, "height_over_the_clean_face's_outermost_heavy_atom_ang": 3.0, "binding_energy_eV": {"r²SCAN": 291.12, "HSE06": 291.22, "PBEsol": 291.07}, "shifts": [{"from": "free EtCOOH's C bonded to 2 H and 2 C", "eV": {"r²SCAN": -0.31, "HSE06": -0.26, "PBEsol": -0.39}, "initial-state_part_in_r²SCAN_eV": 0.82, "final-state_part_in_r²SCAN_eV": -1.13}], "in_r²SCAN": {"bader_charge_without_and_with_the_hole_e": [0.01, -1.06], "species'_gain_of_bader_electrons_with_the_hole": 0.11, "correction_for_the_hole's_images_already_included_eV": 3.79}}, {"line": "Ti 2p3/2", "atom": "Ti6", "which_is": "surface Ti bonded to 5 O, and to O of the species", "atoms_like_it_with_itself": 1, "bond_lengths_ang": {"O": [1.82, 1.87, 1.97, 1.98, 2.09], "species O": [2.09]}, "height_over_the_clean_face's_outermost_heavy_atom_ang": -0.7, "binding_energy_eV": {"r²SCAN": 463.53, "HSE06": 463.82, "PBEsol": 463.1}, "shifts": [{"from": "the substrate's own line", "eV": {"r²SCAN": 0.13, "HSE06": 0.13, "PBEsol": 0.12}, "initial-state_part_in_r²SCAN_eV": -0.05, "final-state_part_in_r²SCAN_eV": 0.18}], "in_r²SCAN": {"bader_charge_without_and_with_the_hole_e": [2.32, 2.12], "correction_for_the_hole's_images_already_included_eV": 3.11}}], "agreement_of_the_functionals": {"shifts_whose_sign_they_agree_on": 7, "shifts_whose_sign_they_disagree_on": 0, "other_shifts_within_0.1_eV_of_zero_in_one_or_more": 1, "their_mean_span": "0.13 eV, or 13% of the shifts' mean size"}, "clean_face's_top_atoms'_binding_energies_in_r²SCAN_eV": ["O bonded to 2 Ti, 0.0 Å deep: 535.58", "Ti bonded to 5 O, 0.9 Å deep: 463.26", "O bonded to 3 Ti, 0.6 Å deep: 535.92", "Ti bonded to 6 O, 1.4 Å deep: 463.46", "O bonded to 3 Ti, 1.4 Å deep: 535.66", "O bonded to 3 Ti, 2.4 Å deep: 536.18"], "structure": {"about": "In Å, with z along the outward normal. The atoms with lines are numbered, and the rest of the species and the slab's nearest atoms follow.", "cell_ang": [[11.325, 0.0, 0.0], [0.0, 10.247, 0.0], [0.0, 0.0, 27.0]], "atoms": ["O1 0.00 0.00 0.00", "C2 0.26 -0.93 0.77", "O3 -0.42 -2.03 0.82", "C4 2.61 -0.14 1.22", "C5 1.37 -0.82 1.78", "Ti6 -0.09 0.94 -1.87", "H 3.36 -0.02 2.01", "H 3.06 -0.76 0.44", "H 2.38 0.84 0.82", "H 1.58 -1.82 2.17", "H 0.96 -0.23 2.61", "H -1.07 -2.12 0.05", "O -1.95 -2.53 -1.20", "O -0.10 2.60 -1.12", "O -0.11 1.91 -3.47", "O 1.82 0.47 -1.94", "O -2.01 0.46 -1.89", "O -0.10 -0.98 -2.67", "O 1.78 -2.53 -1.23", "Ti -0.10 3.71 -2.58", "O 3.66 2.55 -1.19", "Ti -1.97 -1.34 -2.68", "Ti 1.79 -1.36 -2.68", "Ti -1.98 -4.16 -2.09", "Ti 3.69 0.95 -2.08", "O 3.69 -1.00 -2.63", "O -0.10 -4.65 -1.84", "O 5.56 -2.57 -1.19", "O 5.57 0.43 -1.81"]}, "run_times": ["the ground state of a slab in VASP, in PBEsol and then r²SCAN and then HSE06, with its answer to a field (155 atoms): 3,997 s on 16 vCPUs (AMD EPYC).", "a core hole of a slab in VASP, in PBEsol and then r²SCAN and then HSE06, 6 runs (155 atoms): 2,252 to 4,743 s each on 16 vCPUs (AMD EPYC, Intel Xeon)."]}